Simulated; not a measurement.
{"formula": "CaPdSn", "space_group": "P-62m", "property": "relaxed structure and formation energy", "method": {"name": "r²SCAN", "program": "dft", "known_error": "On alloys and other crystals with few anions or none in our tests, it missed measured formation enthalpies by 0.05 eV per atom and volumes by 1.5% on average. Its competing phases and elements may have used any of our builds. Put on one zero, their energies agreed within 0.13 meV per atom in nine of ten, but about one magnetic run in fifty ended in another state."}, "notes": ["A learned potential took the relaxation's first steps, and DFT finished it. No distortion of lower symmetry was looked for, except any that an order of spins or orbitals brings, so the crystal may be unstable against one.", "The values with spin–orbit coupling rest on a further run, with no atom moved. All the others leave it out.", "The hull is built from a list of measured and predicted phases of these elements, in the same method. Most of those were relaxed by a learned potential and then loosely by DFT, which in a few left the potential's cell as it was.", "In our tests the cohesive energies of 22 transition metals missed by 0.4 eV per atom on average, and a compound carries its elements' errors in proportion.", "The states at the Fermi level are averaged over about 0.1 eV.", "A label such as Pd1 counts that element's sites, in the structure's order.", "The formation energy is relative to fcc Ca, fcc Pd (ferromagnetic in r²SCAN, unlike the real metal; the moments lower that metal by about 10 meV per Pd atom) and grey Sn.", "r²SCAN puts grey tin, the reference for Sn, about 0.1 eV per atom too far below white tin, the metal (against the real difference in Mehl et al., arXiv:2010.07168). So a metal's formation energy can be about 0.1 eV too high for each Sn atom, as our fit to measured intermetallics also finds, with a wide scatter. That changes its energy above the hull only where elemental Sn is a competing phase."], "values": {"formation_energy_eV_per_atom": -0.805, "energy_above_hull_meV_per_atom": 38, "cohesive_energy_eV_per_atom": 3.95, "band_gap_eV": 0.0, "states_at_fermi_level_per_eV_per_atom": 0.43, "unenhanced_sommerfeld_coefficient_mJ_per_K2_per_mol_of_atoms": 1.01, "density_g_per_cm3": 6.57, "volume_Å3_per_atom": 22.33, "magnetic_order": "none", "formation_energy_with_spin_orbit_eV_per_atom": -0.802, "band_gap_with_spin_orbit_eV": 0.0, "states_at_fermi_level_with_spin_orbit_per_eV_per_atom": 0.43, "dimensions_of_bonding": 3, "is_polar": false, "nearest_neighbours_Å": {"Pd–Sn": 2.82, "Ca–Pd": 3.03}, "neighbours": {"Ca": "5 Pd (1 at 3.03 and 4 at 3.08 Å) and 6 Sn (2 at 3.28 and 4 at 3.39 Å)", "Pd1": "6 Sn at 2.82 Å and 3 Ca at 3.03 Å", "Pd2": "3 Sn at 2.82 Å and 6 Ca at 3.08 Å", "Sn": "4 Pd at 2.82 Å, 2 Sn at 3.25 Å and 6 Ca (2 at 3.28 and 4 at 3.39 Å)"}, "shortest_distances_of_other_pairs_Å": {"Ca–Ca": 3.89}, "lowest_mixture_of_other_formulas": [{"formula": "Ca5Pd6Sn6", "space_group": "Im-3m", "share_of_atoms": 0.515, "formation_energy_eV_per_atom": -0.781, "structure_is_by_analogy": true}, {"formula": "Ca4Pd4Sn3", "space_group": "C2/c", "share_of_atoms": 0.333, "formation_energy_eV_per_atom": -0.834, "structure_is_by_analogy": true}, {"formula": "Ca2PdSn2", "space_group": "C2/m", "share_of_atoms": 0.151, "formation_energy_eV_per_atom": -0.804, "structure_is_from": "OQMD"}], "energy_above_that_mixture_meV_per_atom": -3}, "structure": {"cell": {"a": 7.415, "c": 4.22}, "sites": [["Ca", "3f", 0.409, 0, 0], ["Pd", "1a", 0, 0, 0], ["Pd", "2d", "1/3", "2/3", 0.5], ["Sn", "3g", 0.7473, 0, 0.5]], "relaxed_in": "r²SCAN", "before_relaxation": {"source": "a calculated one from the Open Quantum Materials Database", "space_group": "P-62m", "cell": {"a": 7.415, "c": 4.256}, "sites": [["Ca", "3f", 0.4101, 0, 0], ["Pd", "1a", 0, 0, 0], ["Pd", "2d", "1/3", "2/3", 0.5], ["Sn", "3g", 0.7472, 0, 0.5]]}}, "notes_on_the_results": {"notes": ["The crystal lies 38 meV per atom above another structure of this formula, one from the Materials Project in space group Pnma. That structure has a formation energy of −0.843 eV per atom and 22.7 Å³ per atom, and is listed with 12 atoms in its primitive cell. On its own mesh of k-points, that structure's gap is zero in r²SCAN. The Materials Project or the COD lists a sample in that space group.", "The relaxed crystal is itself among the listed phases, one built by analogy with a form of CaPdPb.", "No lower state came from starting with parallel spins."]}, "run_times": {"relaxation_and_ground_state": ["The learned potential PET-MAD, first guess at the structure, which DFT may not use (9 atoms): 19 s on 4 vCPUs (AMD EPYC).", "r²SCAN single point, 5 runs (9 atoms): from 11 s (225 k-points, light settings) to 22 s (588 k-points) on 4 vCPUs (AMD EPYC), summing to 81 s.", "r²SCAN relaxation (9 atoms, 225 k-points, 4 steps): 20 s on 4 vCPUs (AMD EPYC).", "r²SCAN relaxation (9 atoms, 588 k-points, 4 steps): 18 s on 16 vCPUs (AMD EPYC).", "r²SCAN single point with band energies (9 atoms, 270 k-points, bands at 120 k-points): 18 s on 16 vCPUs (AMD EPYC).", "r²SCAN single point with density of states (9 atoms, 112 k-points, 896-point k-mesh for the density of states): 24 s on 4 vCPUs (AMD EPYC).", "r²SCAN+SOC single point with density of states (9 atoms, 112 k-points, 896-point k-mesh for the density of states): 28 s on 16 vCPUs (AMD EPYC).", "Together these used 27 vCPU-minutes."]}}